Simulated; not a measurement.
{"formula": "Ti2CoB2", "space_group": "Cmmm", "property": "magnetocrystalline anisotropy and orbital moments", "method": {"name": "r²SCAN with spin–orbit coupling, in the projected form, by second variation, summed by tetrahedra", "program": "dft", "known_error": "On 20 ferromagnetic metals in our tests, given their measured structures and orders, it had the measured easy direction for 16 and the anisotropy constant within a factor of two for 10, but another order can reverse its sign. r²SCAN has no unique form for spins that can tilt. On 60 random magnets with small cells, in the DFT code but with smearing, older PAW data and coarser k-meshes, the spin–orbit part in its multicollinear form, which we trust less, differed from the projected form's by a median of 21%, and had the other sign for 6. In the projected form, second variation came within 10% of self-consistent runs for 56 of the 58 of those that had both."}, "notes": ["The anisotropy field is 2K/M, the magnetic hardness is √(K/μ₀M²), and the bound on the energy product is for a coercivity as large as that field.", "The anisotropy is for 0 K, and includes the dipolar energy. We haven't tested the orbital moments against measurements.", "The remaining notes are on the crystal's structure and ground state.", "r²SCAN puts the magnetic metals Cr, Fe and Co too low in energy beside many of their compounds, so one that has been made can seem unstable, most of all where that element is among its competing phases.", "r²SCAN can give a metal moments that are too large, or that the real one lacks, and can choose the wrong order."], "values": {"anisotropy_constant_MJ_per_m3": 0.054, "anisotropy_energy_meV_per_magnetic_atom": 0.018, "easy_axis": "b", "hard_axis": "c", "direction_is_clear_of_the_k_point_error": true, "anisotropy_field_T": 0.54, "magnetic_hardness_parameter": 1.04, "bound_on_the_energy_product_kJ_per_m3": 12, "spin_magnetisation_T": 0.25, "orbital_moments_μB": {"spins along b": {"Ti": -0.006, "Co": 0.049}, "spins along a": {"Ti": -0.008, "Co": 0.049}}}, "structure": {"cell": {"a": 3.009, "b": 10.887, "c": 3.195}, "sites": [["Ti", "4i", 0, 0.1355, 0], ["Co", "2c", 0.5, 0, 0.5], ["B", "4j", 0, 0.2926, 0.5]], "relaxed_in": "r²SCAN", "starting_structure": "a calculated one from the Open Quantum Materials Database"}, "ground_state": {"method": "r²SCAN", "program": "dft", "energy_above_hull_meV_per_atom": 25, "magnetic_order": "ferromagnetic"}, "notes_on_the_results": {"notes": ["Spin–orbit coupling is added to the collinear state by second variation. In r²SCAN the spin moments within atomic spheres are Ti −0.04, Co 1.38 μB.", "The easiest direction is b. Spins along a cost 0.0177 meV per magnetic atom more, and along c, the hardest, 0.0643. The barrier between the first two is K = 0.054 MJ/m³, to within about 0.009 from the k-points and how they are summed.", "In meV per magnetic atom, the energy along a less that along b is made of +0.0227 from spin–orbit coupling in second variation with smearing, +0.0033 from removing the smearing and −0.0083 from the dipolar fields between the atoms (without a sample's shape). Half the change in each element's spin–orbit energy is Ti −0.0044, Co +0.0263, B −0.0001. That splits what two elements cause together equally between them, and would add up to the first part if second order were exact.", "Orbital moments are means over a site's atoms, projected on orthogonalised (Löwdin) atomic orbitals, in second variation, and positive where parallel to the atom's spin.", "The dipolar part is summed over the spin density of the run without spin–orbit coupling. It leaves out each atom's field on itself, taking an atom to be all the points that lie nearest to it. With touching spheres as the atoms, it would be −0.0069 meV per magnetic atom, in place of −0.0083.", "In its projected form, r²SCAN sees the spin density only along the direction that is being tested, so a tilt of the spins away from that direction has no exchange field.", "The finest k-mesh has 6,144 points. The directions' energies are summed on it by tetrahedra, which have no smearing but converge more slowly with the k-mesh. The density, the spin and orbital moments and the elements' shares have a Gaussian smearing of 0.1 eV. The PAW data and the cutoff, of 561 eV, are the defaults of the DFT code."]}, "run_times": {"this_property": ["r²SCAN single point (5 atoms, 768 k-points, spin-polarised): 17 s on 4 vCPUs (Intel Xeon).", "NumPy and SciPy, dipolar sum over the spin density: 3 s on 4 vCPUs (Intel Xeon).", "r²SCAN single point with force-theorem magnetic anisotropy, continued from the converged state (5 atoms, 768 k-points, 6,144-point k-mesh for the non-self-consistent bands, spin-polarised): 1.8 min on 4 vCPUs (Intel Xeon).", "Together these used 8.3 vCPU-minutes."]}}